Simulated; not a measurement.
{"formula": "Sr2Si5N8", "space_group": "Pmn2_1", "property": "relaxed structure and ground state", "method": {"name": "BEEF-vdW", "program": "VASP 6.6.1", "in_general": "The crystal is relaxed with density functional theory in VASP, a plane-wave PAW code, using BEEF-vdW, a nonlocal van der Waals functional that was trained on molecules, solids and surfaces, with spin. DFT starts from a learned potential's guess (PET-MAD or PET-OMat) where that lies near the starting structure, and from the starting structure too where the guess goes far. A few collinear magnetic orders are tried wherever a moment survives, and the relaxation keeps the starting symmetry unless such an order lowers it. All this is at 0 K, for perfectly ordered crystals, without zero-point energy, spin–orbit coupling or a Hubbard U. VASP gives the energies, forces and stresses, and our own optimiser moves the atoms and the cell, with the stress corrected for the finite cutoff."}, "structure": {"cell": {"a": 5.747, "b": 6.864, "c": 9.398}, "sites": [["Sr", "2a", 0, 0.1165, 0], ["Sr", "2a", 0, 0.128, 0.3672], ["Si", "2a", 0, 0.5804, 0.9065], ["Si", "2a", 0, 0.5984, 0.466], ["Si", "2a", 0, 0.9453, 0.6901], ["Si", "4b", 0.2483, 0.6673, 0.1848], ["N", "2a", 0, 0.4138, 0.5945], ["N", "2a", 0, 0.5746, 0.0959], ["N", "2a", 0, 0.8098, 0.8458], ["N", "2a", 0, 0.8259, 0.5294], ["N", "4b", 0.2473, 0.0869, 0.6958], ["N", "4b", 0.2492, 0.5559, 0.3567]], "relaxed_in": "BEEF-vdW", "starting_structure": "a calculated one from the Materials Project", "before_relaxation": {"space_group": "Pmn2_1", "cell": {"a": 5.708, "b": 6.839, "c": 9.331}, "sites": [["Sr", "2a", 0, 0.1175, 0], ["Sr", "2a", 0, 0.1288, 0.3683], ["Si", "2a", 0, 0.5801, 0.907], ["Si", "2a", 0, 0.5981, 0.4662], ["Si", "2a", 0, 0.9453, 0.6907], ["Si", "4b", 0.2483, 0.6672, 0.1852], ["N", "2a", 0, 0.4141, 0.5949], ["N", "2a", 0, 0.5747, 0.0964], ["N", "2a", 0, 0.8091, 0.8459], ["N", "2a", 0, 0.8251, 0.5301], ["N", "4b", 0.247, 0.0873, 0.6963], ["N", "4b", 0.2494, 0.5559, 0.3571]]}}, "values": {"volume_Å3_per_atom": 12.36, "density_g_per_cm3": 3.83, "formation_energy_eV_per_atom": -1.154, "band_gap_eV": 3.31, "least_direct_gap_eV": 3.35, "magnetic_order": "none"}, "notes_on_the_results": {"notes": ["Relaxed Sr₂Si₅N₈: space group Pmn2_1, 30 atoms in the primitive cell, 12.36 Å³ per atom, 3.83 g/cm³", "Neighbours: Sr1 has 10 N at 2.56 to 3.27 Å and 1 Si at 3.14 Å [1 more N at 3.83 Å]. Sr2 has 8 N (6 at 2.57 to 2.91 and 2 at 3.27 Å) and 4 Si (1 at 3.28 and 3 at 3.36 Å) [2 more N at 3.41 Å]. Si1, Si2 and Si4 have 4 N at 1.67 to 1.79 Å [SiN₄ tetrahedron, angles 105 to 116°]. Si3 has 4 N (3 at 1.72 and 1 at 1.73 Å) [SiN₄ tetrahedron, angles 106 to 119°]. N1 has 3 Si (1 at 1.75 and 2 at 1.77 Å) and 1 Sr at 2.90 Å. N2 has 3 Si (2 at 1.77 and 1 at 1.78 Å) and 1 Sr at 3.27 Å. N3 and N4 have 2 Si at 1.67 to 1.73 Å (139 to 142° apart) and 3 Sr (1 at 2.56 to 2.57 and 2 at 2.91 Å). N5 has 2 Si at 1.69 and 1.72 Å (125° apart) and 3 Sr (1 at 2.62, 1 at 2.73 and 1 at 3.20 Å). N6 has 3 Si (1 at 1.78 and 2 at 1.79 Å) and 2 Sr at 2.99 and 3.27 Å. The shortest Si–Si distance is 2.85 Å and Sr–Sr 3.45 Å.", "Formation energy: −1.154 eV per atom, from fcc Sr (space group Fm-3m), Si (space group Fd-3m) and N₂ molecules.", "Magnetism: no moments survive from a start with parallel spins.", "Band gap (BEEF-vdW): 3.31 eV, indirect, from a point near k = (0.01, 0.18, 0.01) to Γ. At their nearest, the two edges' k-points lie 0.17 Å⁻¹ apart. The least direct gap is 3.35 eV, at Γ. Here k is in the reciprocal axes of the conventional cell."]}, "run_times": {"this_calculation": ["VASP, BEEF-vdW single point, 2 runs (30 atoms): 3.0 min (72 k-points) and 3.4 min (18 k-points, spin-polarised, light settings) on 32 vCPUs.", "The learned potential PET-OMat, finite-difference Hessian to precondition DFT's relaxation (30 atoms): 15 s on 4 vCPUs (AMD EPYC).", "VASP, BEEF-vdW relaxation (30 atoms, 18 k-points, 4 steps): 4.1 min on 32 vCPUs (Intel Xeon).", "VASP, BEEF-vdW single point with band energies (30 atoms, 24 k-points, bands at 85 k-points): 9.0 min on 32 vCPUs (AMD EPYC).", "Together these used 10 vCPU-hours."]}}